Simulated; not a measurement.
{"material": "amorphous La₇₁Zr₂₉ oxynitride with 31% N", "family": "amorphous high-κ oxides", "design": {"base": "La", "second": "Zr", "second_percent": 29, "third": null, "third_percent": 0, "fourth": null, "fourth_percent": 0, "nitrogen": 31}, "nominal_atomic_percent": {"La": 29.29, "N": 18.21, "O": 40.54, "Zr": 11.96}, "method": "One cell of this glass, which learned potentials quenched from the melt and DFT then relaxed. One cell's values scatter about the glass's. Springs kept the hot anions from pairing. So fast a quench leaves more disorder than a real glass has, and the composition may really crystallise or unmix. VASP then calculated the cells in r²SCAN+rVV10 at one k-point, without spin. A cell counts as relaxed if no force is over 0.15 eV/Å. A learned potential proposes how the ions follow a strain or a field, and directions in which it slides are pinned. That can leave one cell's modulus a fifth too high. The moduli are Voigt's averages, an upper bound. Neighbours are counted within 1.32 times the cation's usual distance to its three nearest anions, and their means are over the cations. The mean bond length averages each kind of bond's median. The formation energy is from the elements' crystals and molecules, whose runs had their own cutoff and k-meshes, with no correction. The electrons' responses are plain r²SCAN's. The spectrum is of independent electrons on a finer mesh, with the empty bands raised by HSE06's shift. Tauc's line is fitted where α is 30,000 to 200,000 per cm, and no gap is given where it ends well below the cells' lowest transitions. The index is at 633 nm, from ε∞ in a finite field, with that spectrum's dispersion.", "check_against_measurements": {"summary": "Against measurements on dense films and bulk glasses of oxides and oxynitrides, this method's mean error, and its root-mean-square error in a change, were: density 1% low and 5% (45 cases); Young's modulus 18% low and 21% (29 cases); index 1% high and 3% (34 cases); dielectric constant κ 3% low and 37% (76 cases); Tauc gap 13% low and 23% (31 cases, and 1 with no value). Over amorphous materials of all sorts, they were 1% high and 2% for 50 bond lengths, and 1% high and 13% for 53 coordination numbers. No formation energy or thermal conductivity was compared.", "properties": {"density": {"bar": "met", "least_change_taken_as_resolved": "12%"}, "Young's modulus": {"bar": "missed, with an error in a change of 21% (23% among films), against a bar of 11% and 64% for predicting no change", "least_change_taken_as_resolved": "26%"}, "refractive index": {"bar": "missed, with an error in a change of 4.1% among films, against a bar of 3.5% and 19% for predicting no change", "least_change_taken_as_resolved": "7%"}, "dielectric constant κ": {"bar": "missed, with an error in a change of 37% (45% among films), against a bar of 15% and 90% for predicting no change", "least_change_taken_as_resolved": "57%"}, "Tauc gap": {"bar": "missed, with an error in a change of 23%, against a bar of 9% and 39% for predicting no change", "least_change_taken_as_resolved": "26%"}, "mean bond length": {"bar": "missed, with an error in a change of 2.7% among films, against a bar of 2% and 22% for predicting no change", "least_change_taken_as_resolved": "4%"}, "mean coordination number": {"bar": "missed, with an error in a change of 13% (15% among films), against a bar of 10% and 69% for predicting no change", "least_change_taken_as_resolved": "17%"}}}, "known_limit": "In the comparison with measurements, five of nine films with much La or Zr had a calculated κ of 1.6 to 1.8 times the measured one, though two of LaLuO₃ had a third too little. So a rise in κ that comes from adding either may not be real.", "atoms_in_the_cell": {"La": 28, "N": 18, "O": 39, "Zr": 12}, "density_g_per_cm3": 5.916, "youngs_modulus_gpa": 74.854, "mean_coordination": 6.025, "mean_bond_length_angstrom": 2.401, "formation_energy_ev_per_atom": -2.957, "static_dielectric_constant": 28.086, "refractive_index": 2.32, "tauc_gap_ev": 2.957, "bulk_modulus_gpa": 74.036, "shear_modulus_gpa": 28.109, "electronic_dielectric_constant": 5.045, "hse06_gap_between_levels_at_gamma_ev": 3.006, "failures": [], "structure_from_the_learned_potential": {"cubic_cell_side_angstrom": 11.823, "positions_angstrom": {"La": [[4.148, 1.874, 5.633], [11.368, 9.077, 1.838], [6.614, 4.631, 4.992], [3.37, 8.643, 2.229], [8.901, 7.333, 4.087], [4.222, 8.485, 10.262], [1.168, 0.041, 3.618], [6.973, 5.739, 11.221], [3.513, 2.773, 2.011], [10.126, 5.787, 1.001], [10.384, 4.304, 4.901], [2.238, 11.485, 0.016], [6.607, 9.634, 4.968], [11.538, 2.518, 0.686], [0.887, 9.648, 8.597], [7.553, 3.078, 8.266], [5.408, 0.136, 2.781], [1.368, 5.525, 2.876], [11.294, 1.482, 8.015], [9.576, 8.592, 10.353], [5.869, 11.026, 7.993], [7.253, 7.15, 7.645], [0.394, 7.587, 5.461], [6.81, 8.98, 0.965], [10.741, 5.407, 8.685], [8.807, 0.554, 10.461], [3.833, 7.405, 6.15], [7.887, 3.067, 2.237]], "N": [[6.522, 1.305, 10.1], [1.098, 1.752, 10.129], [0.908, 5.141, 5.175], [2.038, 1.826, 7.001], [2.06, 7.047, 1.074], [11.131, 7.675, 0.03], [7.996, 0.464, 7.361], [3.87, 11.487, 9.536], [3.016, 5.876, 10.423], [5.114, 7.311, 0.397], [1.865, 9.125, 10.586], [5.981, 4.37, 9.468], [3.526, 3.127, 9.537], [5.617, 0.054, 5.545], [4.35, 1.297, 0.372], [8.047, 11.772, 3.796], [10.513, 10.942, 8.993], [1.219, 4.908, 8.507]], "O": [[11.186, 3.518, 6.93], [8.645, 6.529, 9.46], [3.692, 4.792, 6.739], [10.124, 6.5, 5.852], [9.398, 10.387, 0.204], [7.834, 4.962, 6.866], [11.583, 4.754, 10.967], [2.484, 7.631, 4.196], [11.694, 9.653, 4.309], [8.986, 9.371, 5.686], [5.531, 9.538, 3.002], [1.35, 1.294, 1.674], [8.436, 2.837, 4.657], [4.965, 6.963, 8.421], [8.312, 5.203, 3.335], [9.286, 1.476, 0.897], [9.628, 2.399, 9.37], [6.63, 7.093, 5.228], [10.58, 11.764, 6.031], [5.236, 4.153, 0.473], [9.049, 9.412, 2.821], [6.199, 2.702, 6.336], [11.124, 3.947, 2.431], [4.206, 10.275, 0.534], [3.296, 0.945, 3.684], [5.313, 9.135, 6.789], [6.92, 11.526, 0.968], [5.801, 2.461, 3.386], [2.027, 3.956, 0.61], [2.012, 8.372, 7.036], [10.771, 11.612, 2.708], [1.676, 10.309, 2.045], [11.048, 7.005, 3.036], [7.92, 9.39, 8.273], [11.535, 7.684, 9.058], [8.406, 4.308, 0.42], [6.267, 9.785, 10.532], [8.327, 7.369, 0.444], [3.622, 5.056, 2.624]], "Zr": [[1.59, 4.052, 6.758], [7.439, 1.17, 5.451], [9.236, 10.661, 7.439], [1.677, 4.025, 10.355], [8.871, 11.518, 1.817], [2.722, 1.373, 8.941], [9.946, 10.697, 4.45], [3.728, 5.771, 0.597], [4.153, 5.081, 8.773], [1.113, 7.261, 11.013], [5.4, 11.626, 11.148], [5.173, 2.806, 10.758]]}}, "structure_relaxed_by_dft": {"cubic_cell_side_angstrom": 11.804, "positions_angstrom": {"La": [[4.128, 1.87, 5.631], [11.355, 9.048, 1.838], [6.58, 4.624, 4.981], [3.358, 8.649, 2.237], [8.88, 7.33, 4.105], [4.22, 8.503, 10.184], [1.154, 0.05, 3.601], [6.945, 5.75, 11.168], [3.516, 2.79, 1.98], [10.076, 5.772, 0.993], [10.321, 4.31, 4.898], [2.23, 11.48, 0.031], [6.605, 9.638, 4.99], [11.496, 2.524, 0.655], [0.904, 9.655, 8.579], [7.611, 3.079, 8.236], [5.366, 0.108, 2.754], [1.339, 5.507, 2.839], [11.29, 1.474, 8.014], [9.573, 8.587, 10.328], [5.865, 10.996, 8.005], [7.28, 7.107, 7.613], [0.398, 7.577, 5.462], [6.783, 8.985, 0.954], [10.722, 5.409, 8.612], [8.772, 0.505, 10.486], [3.836, 7.391, 6.115], [7.869, 3.047, 2.214]], "N": [[6.503, 1.303, 10.047], [1.112, 1.678, 10.118], [0.893, 5.104, 5.148], [2.02, 1.831, 7.016], [2.054, 7.056, 1.084], [11.117, 7.639, 0.028], [8.004, 0.465, 7.323], [3.845, 11.414, 9.522], [2.973, 5.88, 10.41], [5.101, 7.323, 0.351], [1.876, 9.135, 10.575], [5.982, 4.364, 9.397], [3.522, 3.14, 9.541], [5.608, 0.043, 5.514], [4.329, 1.341, 0.32], [8.029, 11.709, 3.824], [10.443, 10.871, 9.039], [1.239, 4.914, 8.487]], "O": [[11.145, 3.506, 6.93], [8.666, 6.489, 9.425], [3.692, 4.781, 6.701], [10.116, 6.509, 5.903], [9.411, 10.334, 0.244], [7.927, 4.921, 6.793], [11.525, 4.668, 10.914], [2.486, 7.63, 4.199], [11.692, 9.627, 4.303], [9.003, 9.334, 5.691], [5.55, 9.465, 3.024], [1.343, 1.302, 1.65], [8.432, 2.815, 4.618], [4.987, 6.947, 8.435], [8.276, 5.214, 3.34], [9.283, 1.453, 0.919], [9.621, 2.331, 9.395], [6.573, 7.051, 5.269], [10.658, 11.675, 6.087], [5.235, 4.181, 0.458], [9.052, 9.39, 2.848], [6.193, 2.701, 6.335], [11.066, 3.949, 2.409], [4.254, 10.343, 0.644], [3.289, 0.964, 3.679], [5.244, 9.145, 6.787], [6.941, 11.569, 0.968], [5.787, 2.457, 3.355], [1.972, 3.99, 0.628], [2.0, 8.358, 7.025], [10.742, 11.634, 2.747], [1.662, 10.287, 2.045], [10.998, 6.971, 3.045], [7.882, 9.37, 8.234], [11.55, 7.696, 9.044], [8.352, 4.307, 0.407], [6.275, 9.802, 10.516], [8.285, 7.364, 0.426], [3.621, 5.067, 2.609]], "Zr": [[1.569, 4.028, 6.738], [7.414, 1.169, 5.438], [9.239, 10.64, 7.444], [1.669, 4.045, 10.346], [8.862, 11.472, 1.854], [2.735, 1.371, 8.939], [9.961, 10.685, 4.48], [3.732, 5.801, 0.603], [4.128, 5.076, 8.733], [1.121, 7.281, 10.982], [5.369, 11.642, 11.118], [5.201, 2.837, 10.712]]}}, "run_times": ["melt and quench on the learned potential PET-MAD-S 1.6 (with VASP's single points, to correct its pressure), 6 runs (97 to 104 atoms): 4,704 to 13,498 s each on 4 vCPUs (AMD EPYC, Intel Xeon).", "r²SCAN+rVV10 relaxation in VASP, 6 runs (97 to 104 atoms): 1,159 to 6,214 s each on 16 vCPUs (AMD EPYC, Intel Xeon).", "r²SCAN response to a field in VASP, 4 runs (97 to 104 atoms): 4,698 to 8,939 s each on 16 vCPUs (AMD EPYC).", "r²SCAN+rVV10 force constants in VASP, 4 runs (97 to 104 atoms): 1,367 to 3,617 s each on 16 vCPUs (AMD EPYC, Intel Xeon).", "r²SCAN+rVV10 elastic constants in VASP, 5 runs (97 to 104 atoms): 1,809 to 4,937 s each on 16 vCPUs (AMD EPYC, Intel Xeon).", "HSE06 levels in VASP, 4 runs (97 to 104 atoms): 457 to 1,653 s each on 16 vCPUs (AMD EPYC, Intel Xeon).", "r²SCAN optical spectrum in VASP, 4 runs (97 to 104 atoms): 1,153 to 3,644 s each on 16 vCPUs (AMD EPYC, Intel Xeon).", "r²SCAN+rVV10 elastic constants in VASP, with no result: 3,368 s on 16 vCPUs (AMD EPYC)."]}